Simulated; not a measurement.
{"formula": "AsF5", "space_group": "I4/m", "property": "spin–orbit splittings at the band edges", "method": {"name": "r²SCAN with spin–orbit coupling", "program": "dft", "known_error": "In our tests on 11 semiconductors with no atom heavier than tellurium, r²SCAN's split-off energies were typically 5% under the measured ones (in Carrier and Wei, arXiv:cond-mat/0403409), while its gaps are usually too narrow, and its spin splittings have had only one test against measurement (Sakano et al., arXiv:1205.3005)."}, "notes": ["The bands, and so the gap, were made self-consistent with spin–orbit coupling, with no atom moved.", "The crystal has an inversion, which with time reversal keeps every level twofold, so no band's spins are split.", "Coordinates of k are in the reciprocal axes of the conventional cell.", "The remaining notes are on the crystal's structure and ground state.", "The gap of a halide in r²SCAN+rVV10 is typically 25 to 35% too narrow, by our tests."], "structure": {"cell": {"a": 6.21, "c": 3.782}, "sites": [["As", "2a", 0, 0, 0], ["F", "2b", 0, 0, 0.5], ["F", "8h", 0.0713, 0.2632, 0]], "relaxed_in": "r²SCAN+rVV10", "starting_structure": "a calculated one from the Alexandria database"}, "values": {"r²SCAN_gap_without_the_coupling_eV": 5.1, "r²SCAN_gap_with_the_coupling_eV": 5.1, "valence_top_at": "near k = (0.71, 0.26, 0.02)", "conduction_bottom_at": "Γ", "valence_spin_splitting_meV": 0, "valence_spin_splitting_coefficient_α_eV_Å": 0, "conduction_spin_splitting_meV": 0, "conduction_spin_splitting_coefficient_α_eV_Å": 0}, "ground_state": {"method": "r²SCAN+rVV10", "program": "dft", "energy_above_hull_meV_per_atom": 25, "magnetic_order": "none"}, "notes_on_the_results": {"notes": ["Without the coupling, neither edge is a threefold level that lies clear of the other bands, so no split-off energy is given.", "The remaining notes are on the crystal's structure and ground state.", "The crystal lies 25 meV per atom above another structure of this formula, a measured one (COD 1540289) in space group P6_3/mmc, made of separate AsF₅ molecules."]}, "run_times": {"this_property": ["r²SCAN single point, 2 runs (6 atoms): 4 s (160 k-points) and 8 s (500 k-points) on 4 vCPUs (Intel Xeon).", "r²SCAN single point with band energies, 2 runs (6 atoms, 160 k-points): 5 s (bands at 16 k-points) and 9 s (bands at 113 k-points) on 4 vCPUs (Intel Xeon).", "r²SCAN+SOC single point with band energies (6 atoms, 160 k-points, with a search for the band edges over many further k-points): 7 s on 16 vCPUs (Intel Xeon).", "Together these used 3.6 vCPU-minutes."]}}